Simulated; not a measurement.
{"formula": "Tb3SiBr3", "space_group": "I4_132", "property": "phonon-limited electrical resistivity", "method": {"name": "Harmonic phonons and their coupling to the electrons by linear response in r²SCAN, without spin–orbit coupling, and then the Boltzmann equation, whose result our own script scales to the converged plasma energy", "program": "our DFT code", "known_error": "In our tests it gave 0.35 to 1.6 times the measured resistivities of 37 compounds, and typically 0.85 times, but no crystal in those tests has 4f moments."}, "notes": ["The mesh of phonons stands for a supercell 12 Å wide. The electrons' smearing of 0.4 eV, with which the phonons were calculated, can hide a weak charge-density wave. For the sums over the Fermi surface, the phonons and their coupling were interpolated onto a much denser mesh.", "The wire is a square one along an edge of the cubic cell, whose walls scatter every electron diffusely. Wires in other directions may differ: in our two tests on cubic metals, they gave up to 7% more in NiAl, and about twice as much in ReO₃.", "The 4f moments of Tb, which would scatter the carriers too, are left out.", "In our tests on 20 superconductors, λ in r²SCAN was typically 1.5 times the value inferred from experiment.", "The remaining notes are on the crystal's structure and ground state.", "Tb is calculated as trivalent, with its 4f electrons held in the core, so their moment and levels are left out. Its PAW file is pslibrary's, regenerated with an added f projector that was set by agreement with VASP."], "caution": "Some of these results are doubtful; see the notes after them.", "structure": {"cell": {"a": 11.494}, "sites": [["Tb", "24g", 0.125, 0.1142, 0.3642], ["Si", "8a", 0.125, 0.125, 0.125], ["Br", "24h", 0.125, 0.3827, 0.8673]], "relaxed_in": "r²SCAN+rVV10", "starting_structure": "a measured one from the Crystallography Open Database"}, "values": {"resistivity_300K_microohm_cm": 88, "resistivity_rise_300K_percent_per_K": 0.35, "resistivity_77K_microohm_cm": 17, "resistivity_of_8nm_wire_along_best_of_three_axes_300K_microohm_cm": 130, "current_weighted_mean_free_path_300K_nm": 6.0, "drude_lifetime_300K_fs": 15, "electronic_thermal_conductivity_by_wiedemann_franz_300K_W_per_m_K": 8.3, "plasma_energy_eV": 1.9, "root_mean_square_fermi_speed_1e6_m_per_s": 0.35, "states_of_both_spins_at_fermi_level_per_eV_per_atom": 0.33, "electron_phonon_coupling_lambda": 0.26, "transport_electron_phonon_coupling": 0.28, "phonon_energy_below_which_half_of_the_transport_coupling_lies_meV": 10, "phonon_energy_below_which_half_of_the_resistivity_at_77K_lies_meV": 9.7}, "ground_state": {"method": "r²SCAN+rVV10", "program": "our DFT code", "energy_above_hull_meV_per_atom": 0, "magnetic_order_without_4f_moments": "none"}, "notes_on_the_results": {"notes": ["The values aren't for the structure given, but for the one to which it relaxes again in r²SCAN without dispersion forces, where its volume is 2.4% larger.", "The density of states is averaged over much less than 0.1 eV, and a mean over that range differs from it.", "In μΩ cm, the resistivity is 1207 times the transport coupling, λ_tr, over the square of the plasma energy in eV, times 0.97 for how fully 300 K excites the phonons, and times 1.01 for the rest: the current favours the states that scatter least, and the bands change within kT of the Fermi level. The rise with temperature and the value at 77 K are by Ziman's formula, which at 77 K lay 10 to 80% above the full Boltzmann equation in our tests.", "The mean free path isn't scaled to the converged plasma energy, and its convergence with the mesh for the Fermi surface wasn't checked. With an eighth of the points on the mesh for the Fermi surface, the resistivity comes out 4% lower, and the wire's differs by 8%. The density of states on the mesh for the Fermi surface is 3% below the converged one, so λ is probably about as much too low. The figure that is given for the states at the Fermi level is the converged one, and not the mesh's. The phonons' own mesh wasn't refined. At q = (0.5, 0.5, 0) in the reciprocal axes of the cell that is given, where a distortion would double the primitive cell, the phonons are merely interpolated, so an instability there could be missed."]}, "run_times": {"this_property": ["Our DFT code, r²SCAN single point (28 atoms, 3×3×3 k-mesh): 37 s on 4 vCPUs (AMD EPYC).", "Our DFT code, r²SCAN single point (28 atoms, 5×5×5 k-mesh): 21 s on 16 vCPUs (Intel Xeon).", "Our DFT code, r²SCAN relaxation (28 atoms, 4×4×4 k-mesh, 5 steps): 21 s on 16 vCPUs (Intel Xeon).", "Our DFT code, r²SCAN DFPT electron–phonon coupling with its ground state, Boltzmann resistivity and Eliashberg equations (28 atoms, 54 k-points, 2-point q-mesh, 1,024-point fine k- and q-mesh): 4.5 h on 60 vCPUs (Intel Xeon).", "Together these used 269 vCPU-hours."]}}